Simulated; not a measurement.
{"series": "on α-cristobalite SiO₂(101) with 4.9 single silanols per nm²: first CoL₂ binds at O–H and loses L as HL; and in this step N₂H₄ replaces the grafted group's L with NHNH₂, releasing HL", "what_changes": "the ligand L", "about": "These values are gathered from the members' own records, and the series may have further members that aren't given here. A pair of members is compared in the methods that have both. The methods disagree on it if two put it in opposite orders, each by more than any stated margin, and it's otherwise too close to tell if one is within that margin. Signs are counted likewise. A percentage is null where the mean size is within the margin. Agreement between methods doesn't show that they're right.", "quantities": [{"quantity": "the barrier from the lowest earlier minimum on the surface to the saddle, in eV", "methods_and_checks": ["Plane-wave PAW DFT on slabs in the DFT code, with no zero-point terms. A learned potential proposed the structures, r²SCAN+rVV10 converged them, and any other method is a single point on those. This sort of step missed our check against measurements. Against 4 measured apparent activation energies, of silanes with silica's OH and of water with Al–CH₃, with zero-point terms added, r²SCAN+rVV10 was off by 0.27 eV on average (31% of their mean size), and too low in 2. On the same structures the error was 0.26 eV (30%) in HSE06-D3(BJ), 0.28 eV (33%) in rev-vdW-DF2, 0.48 eV (56%) in RPBE. Of 5 differences over 0.3 eV between those cases, r²SCAN+rVV10 had the right sign in 3, and was off by 0.45 eV (55%) on average. One reference was measured in supercritical CO₂, and one is our slope through two measured rates. No barrier of a metal precursor, or on a nitride, was checked. As a rough test of energies, one molecule's ligand exchanges in r²SCAN+rVV10 released this share of a whole cycle's measured heat, which includes the film's condensation: 72% for Al₂O₃. RPBE has no dispersion term, so can put a state that dispersion binds, as it does a large adsorbed molecule, far too high. The methods' agreement is therefore also counted without it."], "members": [{"member": "Cp", "note": "Its own record lists a doubt. ", "r²SCAN+rVV10": 1.54, "HSE06-D3(BJ)": 2.06, "rev-vdW-DF2": 1.34, "RPBE": 1.43, "ωB97M-V": 2.31}, {"member": "iPr-amd", "note": "Its own record lists a doubt. ", "r²SCAN+rVV10": 0.4, "HSE06-D3(BJ)": 0.44, "rev-vdW-DF2": 0.32, "RPBE": 0.25, "ωB97M-V": 0.59}], "agreement": {"margin": 0.03, "all methods but RPBE": {"on_each_member's_sign": {"agree": 2, "disagree": 0}, "on_each_pair's_order": {"agree": 1, "disagree": 0}}, "all methods": {"on_each_member's_sign": {"agree": 2, "disagree": 0}, "on_each_pair's_order": {"agree": 1, "disagree": 0}}, "HSE06-D3(BJ) against r²SCAN+rVV10": {"on_each_member's_sign": {"agree": 2, "disagree": 0}, "on_each_pair's_order": {"agree": 1, "disagree": 0}, "mean_difference": 0.28, "mean_absolute_difference_as_percent_of_the_mean_size": 28.9, "mean_absolute_difference_in_changes_between_members_as_percent_of_their_mean_size": 42.1}, "rev-vdW-DF2 against r²SCAN+rVV10": {"on_each_member's_sign": {"agree": 2, "disagree": 0}, "on_each_pair's_order": {"agree": 1, "disagree": 0}, "mean_difference": -0.14, "mean_absolute_difference_as_percent_of_the_mean_size": 14.4, "mean_absolute_difference_in_changes_between_members_as_percent_of_their_mean_size": 10.5}, "ωB97M-V against r²SCAN+rVV10": {"on_each_member's_sign": {"agree": 2, "disagree": 0}, "on_each_pair's_order": {"agree": 1, "disagree": 0}, "mean_difference": 0.48, "mean_absolute_difference_as_percent_of_the_mean_size": 49.5, "mean_absolute_difference_in_changes_between_members_as_percent_of_their_mean_size": 50.9}, "RPBE against r²SCAN+rVV10": {"on_each_member's_sign": {"agree": 2, "disagree": 0}, "on_each_pair's_order": {"agree": 1, "disagree": 0}, "mean_difference": -0.13, "mean_absolute_difference_as_percent_of_the_mean_size": 13.4, "mean_absolute_difference_in_changes_between_members_as_percent_of_their_mean_size": 3.5}}}, {"quantity": "the saddle's energy from the gas, in eV", "methods_and_checks": ["Plane-wave PAW DFT on slabs in the DFT code, with no zero-point terms. A learned potential proposed the structures, r²SCAN+rVV10 converged them, and any other method is a single point on those. This sort of step missed our check against measurements. Against 4 measured apparent activation energies, of silanes with silica's OH and of water with Al–CH₃, with zero-point terms added, r²SCAN+rVV10 was off by 0.27 eV on average (31% of their mean size), and too low in 2. On the same structures the error was 0.26 eV (30%) in HSE06-D3(BJ), 0.28 eV (33%) in rev-vdW-DF2, 0.48 eV (56%) in RPBE. Of 5 differences over 0.3 eV between those cases, r²SCAN+rVV10 had the right sign in 3, and was off by 0.45 eV (55%) on average. One reference was measured in supercritical CO₂, and one is our slope through two measured rates. No barrier of a metal precursor, or on a nitride, was checked. As a rough test of energies, one molecule's ligand exchanges in r²SCAN+rVV10 released this share of a whole cycle's measured heat, which includes the film's condensation: 72% for Al₂O₃. RPBE has no dispersion term, so can put a state that dispersion binds, as it does a large adsorbed molecule, far too high. The methods' agreement is therefore also counted without it."], "members": [{"member": "Cp", "note": "Its own record lists a doubt. ", "r²SCAN+rVV10": 0.08, "HSE06-D3(BJ)": 1.05, "rev-vdW-DF2": -0.57, "RPBE": 0.4, "ωB97M-V": 1.27}, {"member": "iPr-amd", "note": "Its own record lists a doubt. ", "r²SCAN+rVV10": -0.82, "HSE06-D3(BJ)": -0.68, "rev-vdW-DF2": -0.74, "RPBE": -0.15, "ωB97M-V": -0.55}], "agreement": {"margin": 0.03, "all methods but RPBE": {"on_each_member's_sign": {"agree": 1, "disagree": 1}, "on_each_pair's_order": {"agree": 1, "disagree": 0}}, "all methods": {"on_each_member's_sign": {"agree": 1, "disagree": 1}, "on_each_pair's_order": {"agree": 1, "disagree": 0}}, "HSE06-D3(BJ) against r²SCAN+rVV10": {"on_each_member's_sign": {"agree": 2, "disagree": 0}, "on_each_pair's_order": {"agree": 1, "disagree": 0}, "mean_difference": 0.555, "mean_absolute_difference_as_percent_of_the_mean_size": 123.3, "mean_absolute_difference_in_changes_between_members_as_percent_of_their_mean_size": 92.2}, "rev-vdW-DF2 against r²SCAN+rVV10": {"on_each_member's_sign": {"agree": 1, "disagree": 1}, "on_each_pair's_order": {"agree": 1, "disagree": 0}, "mean_difference": -0.285, "mean_absolute_difference_as_percent_of_the_mean_size": 81.1, "mean_absolute_difference_in_changes_between_members_as_percent_of_their_mean_size": 81.1}, "ωB97M-V against r²SCAN+rVV10": {"on_each_member's_sign": {"agree": 2, "disagree": 0}, "on_each_pair's_order": {"agree": 1, "disagree": 0}, "mean_difference": 0.73, "mean_absolute_difference_as_percent_of_the_mean_size": 162.2, "mean_absolute_difference_in_changes_between_members_as_percent_of_their_mean_size": 102.2}, "RPBE against r²SCAN+rVV10": {"on_each_member's_sign": {"agree": 2, "disagree": 0}, "on_each_pair's_order": {"agree": 1, "disagree": 0}, "mean_difference": 0.495, "mean_absolute_difference_as_percent_of_the_mean_size": 110.0, "mean_absolute_difference_in_changes_between_members_as_percent_of_their_mean_size": 38.9}}}, {"quantity": "the adsorption energy, in eV", "methods_and_checks": ["Plane-wave PAW DFT on slabs in the DFT code, with no zero-point terms. A learned potential proposed the structures, r²SCAN+rVV10 converged them, and any other method is a single point on those. This sort of step missed our check against measurements. Against 4 measured apparent activation energies, of silanes with silica's OH and of water with Al–CH₃, with zero-point terms added, r²SCAN+rVV10 was off by 0.27 eV on average (31% of their mean size), and too low in 2. On the same structures the error was 0.26 eV (30%) in HSE06-D3(BJ), 0.28 eV (33%) in rev-vdW-DF2, 0.48 eV (56%) in RPBE. Of 5 differences over 0.3 eV between those cases, r²SCAN+rVV10 had the right sign in 3, and was off by 0.45 eV (55%) on average. One reference was measured in supercritical CO₂, and one is our slope through two measured rates. No barrier of a metal precursor, or on a nitride, was checked. As a rough test of energies, one molecule's ligand exchanges in r²SCAN+rVV10 released this share of a whole cycle's measured heat, which includes the film's condensation: 72% for Al₂O₃. RPBE has no dispersion term, so can put a state that dispersion binds, as it does a large adsorbed molecule, far too high. The methods' agreement is therefore also counted without it."], "members": [{"member": "Cp", "note": "Its own record lists a doubt. ", "r²SCAN+rVV10": -1.46, "HSE06-D3(BJ)": -1.01, "rev-vdW-DF2": -1.91, "RPBE": -1.03, "ωB97M-V": -1.04}, {"member": "iPr-amd", "note": "Its own record lists a doubt. ", "r²SCAN+rVV10": -1.21, "HSE06-D3(BJ)": -1.12, "rev-vdW-DF2": -1.06, "RPBE": -0.4, "ωB97M-V": -1.14}], "agreement": {"margin": 0.03, "all methods but RPBE": {"on_each_member's_sign": {"agree": 2, "disagree": 0}, "on_each_pair's_order": {"agree": 0, "disagree": 1}}, "all methods": {"on_each_member's_sign": {"agree": 2, "disagree": 0}, "on_each_pair's_order": {"agree": 0, "disagree": 1}}, "HSE06-D3(BJ) against r²SCAN+rVV10": {"on_each_member's_sign": {"agree": 2, "disagree": 0}, "on_each_pair's_order": {"agree": 0, "disagree": 1}, "mean_difference": 0.27, "mean_absolute_difference_as_percent_of_the_mean_size": 20.2, "mean_absolute_difference_in_changes_between_members_as_percent_of_their_mean_size": 144.0}, "rev-vdW-DF2 against r²SCAN+rVV10": {"on_each_member's_sign": {"agree": 2, "disagree": 0}, "on_each_pair's_order": {"agree": 1, "disagree": 0}, "mean_difference": -0.15, "mean_absolute_difference_as_percent_of_the_mean_size": 22.5, "mean_absolute_difference_in_changes_between_members_as_percent_of_their_mean_size": 240.0}, "ωB97M-V against r²SCAN+rVV10": {"on_each_member's_sign": {"agree": 2, "disagree": 0}, "on_each_pair's_order": {"agree": 0, "disagree": 1}, "mean_difference": 0.245, "mean_absolute_difference_as_percent_of_the_mean_size": 18.4, "mean_absolute_difference_in_changes_between_members_as_percent_of_their_mean_size": 140.0}, "RPBE against r²SCAN+rVV10": {"on_each_member's_sign": {"agree": 2, "disagree": 0}, "on_each_pair's_order": {"agree": 1, "disagree": 0}, "mean_difference": 0.62, "mean_absolute_difference_as_percent_of_the_mean_size": 46.4, "mean_absolute_difference_in_changes_between_members_as_percent_of_their_mean_size": 152.0}}}, {"quantity": "the reaction energy, in eV", "methods_and_checks": ["Plane-wave PAW DFT on slabs in the DFT code, with no zero-point terms. A learned potential proposed the structures, r²SCAN+rVV10 converged them, and any other method is a single point on those. This sort of step missed our check against measurements. Against 4 measured apparent activation energies, of silanes with silica's OH and of water with Al–CH₃, with zero-point terms added, r²SCAN+rVV10 was off by 0.27 eV on average (31% of their mean size), and too low in 2. On the same structures the error was 0.26 eV (30%) in HSE06-D3(BJ), 0.28 eV (33%) in rev-vdW-DF2, 0.48 eV (56%) in RPBE. Of 5 differences over 0.3 eV between those cases, r²SCAN+rVV10 had the right sign in 3, and was off by 0.45 eV (55%) on average. One reference was measured in supercritical CO₂, and one is our slope through two measured rates. No barrier of a metal precursor, or on a nitride, was checked. As a rough test of energies, one molecule's ligand exchanges in r²SCAN+rVV10 released this share of a whole cycle's measured heat, which includes the film's condensation: 72% for Al₂O₃. RPBE has no dispersion term, so can put a state that dispersion binds, as it does a large adsorbed molecule, far too high. The methods' agreement is therefore also counted without it."], "members": [{"member": "Cp", "note": "Its own record lists a doubt. ", "r²SCAN+rVV10": 0.54, "HSE06-D3(BJ)": 0.58, "rev-vdW-DF2": 0.54, "RPBE": 0.51, "ωB97M-V": 0.64}, {"member": "iPr-amd", "note": "Its own record lists a doubt. In RPBE another of its products lies lower.", "r²SCAN+rVV10": 0.56, "HSE06-D3(BJ)": 0.72, "rev-vdW-DF2": 0.47, "RPBE": -0.07, "ωB97M-V": 0.77}], "agreement": {"margin": 0.03, "all methods but RPBE": {"on_each_member's_sign": {"agree": 2, "disagree": 0}, "on_each_pair's_order": {"agree": 0, "disagree": 1}}, "all methods": {"on_each_member's_sign": {"agree": 1, "disagree": 1}, "on_each_pair's_order": {"agree": 0, "disagree": 1}}, "HSE06-D3(BJ) against r²SCAN+rVV10": {"on_each_member's_sign": {"agree": 2, "disagree": 0}, "on_each_pair's_order": {"agree": 0, "disagree": 0, "too_close_to_tell": 1}, "mean_difference": 0.1, "mean_absolute_difference_as_percent_of_the_mean_size": 18.2, "mean_absolute_difference_in_changes_between_members_as_percent_of_their_mean_size": null}, "rev-vdW-DF2 against r²SCAN+rVV10": {"on_each_member's_sign": {"agree": 2, "disagree": 0}, "on_each_pair's_order": {"agree": 0, "disagree": 0, "too_close_to_tell": 1}, "mean_difference": -0.045, "mean_absolute_difference_as_percent_of_the_mean_size": 8.2, "mean_absolute_difference_in_changes_between_members_as_percent_of_their_mean_size": null}, "ωB97M-V against r²SCAN+rVV10": {"on_each_member's_sign": {"agree": 2, "disagree": 0}, "on_each_pair's_order": {"agree": 0, "disagree": 0, "too_close_to_tell": 1}, "mean_difference": 0.155, "mean_absolute_difference_as_percent_of_the_mean_size": 28.2, "mean_absolute_difference_in_changes_between_members_as_percent_of_their_mean_size": null}, "RPBE against r²SCAN+rVV10": {"on_each_member's_sign": {"agree": 1, "disagree": 1}, "on_each_pair's_order": {"agree": 0, "disagree": 0, "too_close_to_tell": 1}, "mean_difference": -0.33, "mean_absolute_difference_as_percent_of_the_mean_size": 60.0, "mean_absolute_difference_in_changes_between_members_as_percent_of_their_mean_size": null}}}]}